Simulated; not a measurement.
{"formula": "RbZr2(AsO4)3", "space_group": "R-3c", "property": "dielectric response", "method": {"name": "r²SCAN perturbation theory, at 0 K", "program": "dft", "known_error": "In our tests against measurements, in r²SCAN, electronic permittivities under 5, in transition metals' compounds, were typically 10% off (4 crystals), and static ones under 20 were 4% off (85, mostly measured at room temperature)."}, "notes": ["The indices and the reflectance, at normal incidence, hold well below the gap and above the vibrations, and the polarisability is by Clausius and Mossotti's relation. A single permittivity is a mean over directions, and the single index and the reflectance follow from the mean electronic permittivity. The principal indices are listed lowest first, and the birefringence is their spread.", "Tensors have x along a and y in the plane of a and b, and a Born tensor is that of the atom at its site's listed position, with a row for each direction of the field. An element's sites are numbered in the structure's order.", "The listed frequencies are harmonic, at Γ and transverse, with each degenerate set given once. Stability away from Γ wasn't calculated.", "The remaining notes are on the crystal's structure and ground state.", "The gap in r²SCAN is typically 20 to 30% too narrow, by our tests."], "caution": "Some of these results are doubtful; see the notes after them.", "values": {"static_permittivity": 10.6, "electronic_permittivity": 3.03, "ionic_permittivity": 7.55, "refractive_index": 1.74, "principal_refractive_indices": [1.731, 1.731, 1.758], "birefringence": 0.027, "reflectance_below_the_gap": 0.073, "electronic_polarisability_Å3_per_formula_unit": 28.6, "static_permittivity_tensor": [[10.7, 0, 0], [0, 10.7, 0], [0, 0, 10.3]], "electronic_permittivity_tensor": [[3.0, 0, 0], [0, 3.0, 0], [0, 0, 3.09]], "born_charges_e": [{"site": "Rb", "mean": 1.27, "tensor": [[1.16, 0, 0], [0, 1.16, 0], [0, 0, 1.49]]}, {"site": "Zr", "mean": 5.85, "tensor": [[5.66, -0.39, 0], [0.39, 5.66, 0], [0, 0, 6.21]]}, {"site": "As", "mean": 4.15, "tensor": [[4.46, 0, 0], [0, 3.96, -0.54], [0, -0.75, 4.03]]}, {"site": "O1", "mean": -2.21, "tensor": [[-1.41, 0.81, 0.47], [0.86, -3.26, -1.17], [0.54, -1.16, -1.95]]}, {"site": "O2", "mean": -2.03, "tensor": [[-1.45, 0.65, 0.67], [0.54, -2.25, -1.15], [0.55, -1.15, -2.39]]}], "infrared_active_frequencies_cm-1": [37, 47, 86, 114, 116, 127, 129, 188, 198, 220, 220, 241, 272, 273, 283, 341, 360, 369, 381, 451, 481, 814, 828, 831, 845, 939, 1001], "permittivity_that_each_adds": [0.01, 1.16, 0.02, 0.01, 0.11, 0.29, 0.1, 0.31, 0.08, 0.15, 0.56, 0.01, 2.23, 1.25, 0.04, 0.02, 0.09, 0.03, 0.01, 0.06, 0.03, 0.61, 0.3, 0.07, 0.01, 0.0, 0.0], "other_optical_frequencies_cm-1": [22, 52, 100, 103, 109, 112, 115, 123, 131, 145, 154, 162, 217, 220, 233, 247, 252, 253, 283, 307, 316, 338, 354, 357, 361, 369, 375, 378, 389, 416, 423, 461, 497, 819, 823, 834, 842, 846, 938, 943, 972, 1001, 1009], "highest_polar_longitudinal_frequency_cm-1": 1009}, "structure": {"cell": {"a": 9.046, "c": 25.158}, "sites": [["Rb", "6b", 0, 0, 0], ["Zr", "12c", 0, 0, 0.1491], ["As", "18e", 0.281, 0, 0.25], ["O", "36f", 0.03, 0.195, 0.9014], ["O", "36f", 0.0576, 0.2091, 0.197]], "relaxed_in": "r²SCAN", "starting_structure": "a calculated one from the Materials Project"}, "ground_state": {"method": "r²SCAN", "program": "dft", "energy_above_hull_meV_per_atom": 0, "magnetic_order": "none"}, "notes_on_the_results": {"notes": ["Of the 7.55 that the ions add to the mean permittivity, 2.23 comes from the vibration at 272 cm⁻¹ (kinetic energy 70% O and 28% Zr), 1.25 from that at 273 cm⁻¹ (86% O and 12% Zr) and 1.16 from that at 47 cm⁻¹ (88% Rb). The polar vibrations' mean frequency, weighted by what each adds and taken over inverse squares, is 109 cm⁻¹.", "The lowest optical vibration's kinetic energy is 97% O, and the highest one's 86% O and 14% As.", "The lowest vibration at Γ, at 22 cm⁻¹, is too near zero to tell whether the crystal would distort.", "The structure's symmetry forbids piezoelectricity."]}, "run_times": {"this_property": ["r²SCAN DFPT Γ-point phonons, permittivity and Born charges with their ground state (36 atoms, 16 k-points, further k-points of its own for the field's response): 1.7 min on 16 vCPUs (AMD EPYC)."]}}